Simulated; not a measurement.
{"formula": "AgInS2", "space_group": "Pna2_1", "property": "phonon spectrum", "method": {"name": "harmonic phonons by finite displacements in r²SCAN", "program": "The DFT code for the forces and phonopy 4.13 for the interpolation, with our own scripts for the force constants and sums", "known_error": "In our tests of r²SCAN on insulators without moments, the highest optical frequency at Γ, without any longitudinal shift, was typically 1.3% from the measured one (91 crystals) and the entropy at 298 K 1.2% (62), with nine in ten within about 6 and 4%, but one soft polar mode was 30% too low."}, "notes": ["The force constants are from frozen waves at 8 distinct wavevectors, on a superlattice that is at least 13 Å across.", "The LO–TO splitting is from Born charges and ε∞ found by perturbation theory with r²SCAN.", "The optical frequencies at Γ are without the shift of the longitudinal modes.", "The sums over the modes are given whether or not the crystal survives to each temperature, and leave out anharmonicity and thermal expansion.", "An instability between the calculated wavevectors could be missed, as could a weak one to a uniform strain.", "The Debye temperature is that of a Debye spectrum with the same mean frequency, and can lie far from the usual one, which rests on the sound waves.", "The dispersion's lines are in the reciprocal axes of the conventional cell, and run from Γ up to the wave that doubles the primitive cell. A point with * is interpolated, which is least sure for the lowest branches, and can make a real mode imaginary. At ζ = 0 the longitudinal modes have their shift for that direction.", "Wavevectors q are in the reciprocal axes of the conventional cell.", "The remaining notes are on the crystal's structure and ground state.", "r²SCAN puts Cu's and Ag's filled d levels too high, so such a compound's gap is typically 0.6 to 1.1 eV too narrow, and can close."], "values": {"has_imaginary_modes": false, "highest_frequency_cm-1": 344, "optical_frequencies_at_gamma_cm-1": [32, 33, 34, 35, 44, 48, 53, 53, 57, 58, 60, 69, 73, 74, 101, 102, 118, 121, 128, 129, 129, 196, 197, 203, 204, 214, 215, 222, 223, 261, 268, 269, 272, 277, 291, 293, 297, 308, 316, 320, 322, 325, 327, 327, 329], "highest_longitudinal_frequency_at_gamma_cm-1": 344, "frequencies_at_zone_boundary_cm-1": {"q = (0, 1/2, 0)": [29, 29, 31, 31, 38, 38, 44, 44, 55, 55, 62, 62, 65, 65, 73, 73, 74, 74, 114, 114, 121, 121, 128, 128, 197, 197, 209, 209, 216, 216, 222, 222, 263, 263, 271, 271, 290, 290, 302, 302, 310, 310, 324, 324, 328, 328, 334, 334], "q = (1/2, 0, 0)": [29, 29, 32, 32, 36, 36, 39, 39, 47, 47, 53, 53, 66, 66, 72, 72, 85, 85, 113, 113, 122, 122, 127, 127, 202, 202, 206, 206, 214, 214, 220, 220, 264, 264, 278, 278, 286, 286, 290, 290, 317, 317, 321, 321, 327, 327, 335, 335], "q = (0, 0, 1/2)": [29, 29, 30, 30, 35, 35, 37, 37, 47, 47, 50, 50, 64, 64, 65, 65, 92, 92, 115, 115, 124, 124, 132, 132, 198, 198, 206, 206, 215, 215, 223, 223, 266, 266, 275, 275, 291, 291, 295, 295, 313, 313, 313, 313, 329, 329, 334, 334], "q = (0, 1/2, 1/2)": [31, 31, 37, 37, 39, 39, 43, 43, 52, 52, 53, 53, 66, 66, 69, 69, 95, 95, 109, 109, 125, 125, 130, 130, 198, 198, 210, 210, 214, 214, 223, 223, 264, 264, 279, 279, 288, 288, 299, 299, 310, 310, 318, 318, 329, 329, 334, 334], "q = (1/2, 0, 1/2)": [34, 34, 34, 34, 41, 41, 41, 41, 50, 50, 50, 50, 60, 60, 60, 60, 107, 107, 107, 107, 126, 126, 126, 126, 205, 205, 205, 205, 218, 218, 218, 218, 273, 273, 273, 273, 292, 292, 292, 292, 311, 311, 311, 311, 333, 333, 333, 333], "q = (1/2, 1/2, 1/2)": [35, 35, 37, 37, 42, 42, 47, 47, 52, 52, 55, 55, 60, 60, 62, 62, 109, 109, 109, 109, 125, 125, 125, 125, 202, 202, 208, 208, 214, 214, 223, 223, 271, 271, 272, 272, 293, 293, 296, 296, 308, 308, 316, 316, 329, 329, 336, 336], "q = (1/2, 1/2, 0)": [35, 35, 37, 37, 40, 40, 41, 41, 52, 52, 55, 55, 68, 68, 72, 72, 92, 92, 106, 106, 123, 123, 126, 126, 204, 204, 205, 205, 216, 216, 219, 219, 264, 264, 279, 279, 283, 283, 295, 295, 317, 317, 320, 320, 332, 332, 332, 332]}, "dispersion_cm-1": {"(ζ, 0, 0)": {"ζ = 0": [0, 0, 0, 32, 33, 34, 35, 44, 48, 53, 53, 57, 58, 60, 69, 73, 74, 102, 102, 118, 121, 128, 129, 129, 197, 203, 204, 209, 215, 220, 222, 223, 261, 268, 272, 273, 277, 291, 293, 297, 308, 320, 322, 325, 327, 327, 328, 344], "ζ = 1/4*": [18, 18, 31, 33, 34, 40, 41, 43, 47, 51, 53, 55, 57, 61, 68, 72, 74, 100, 105, 121, 121, 122, 128, 128, 200, 203, 204, 209, 213, 219, 220, 222, 261, 267, 274, 278, 279, 287, 293, 294, 312, 320, 321, 323, 326, 328, 330, 341], "ζ = 1/2": [29, 29, 32, 32, 36, 36, 39, 39, 47, 47, 53, 53, 66, 66, 72, 72, 85, 85, 113, 113, 122, 122, 127, 127, 202, 202, 206, 206, 214, 214, 220, 220, 264, 264, 278, 278, 286, 286, 290, 290, 317, 317, 321, 321, 327, 327, 335, 335]}, "(0, ζ, 0)": {"ζ = 0": [0, 0, 0, 32, 33, 34, 35, 44, 48, 53, 53, 57, 58, 60, 69, 73, 74, 101, 102, 120, 121, 128, 129, 129, 196, 197, 203, 204, 214, 222, 223, 223, 261, 268, 269, 272, 290, 293, 297, 301, 308, 316, 320, 325, 326, 327, 329, 336], "ζ = 1/4*": [16, 17, 34, 34, 37, 38, 40, 45, 45, 52, 55, 58, 61, 62, 71, 73, 74, 91, 108, 119, 120, 125, 129, 129, 196, 198, 206, 207, 214, 220, 223, 223, 261, 266, 269, 272, 290, 291, 300, 301, 309, 313, 323, 324, 327, 328, 331, 336], "ζ = 1/2": [29, 29, 31, 31, 38, 38, 44, 44, 55, 55, 62, 62, 65, 65, 73, 73, 74, 74, 114, 114, 121, 121, 128, 128, 197, 197, 209, 209, 216, 216, 222, 222, 263, 263, 271, 271, 290, 290, 302, 302, 310, 310, 324, 324, 328, 328, 334, 334]}, "(0, 0, ζ)": {"ζ = 0": [0, 0, 0, 32, 33, 34, 35, 44, 48, 53, 53, 57, 58, 60, 69, 73, 74, 101, 102, 118, 121, 128, 129, 129, 196, 198, 203, 214, 215, 219, 222, 223, 261, 269, 269, 277, 287, 291, 293, 297, 310, 316, 320, 322, 327, 327, 329, 344], "ζ = 1/4*": [18, 19, 31, 33, 35, 36, 42, 43, 46, 50, 51, 54, 59, 62, 65, 69, 71, 104, 108, 118, 122, 126, 130, 131, 196, 198, 204, 212, 214, 217, 222, 223, 266, 267, 267, 277, 290, 291, 292, 297, 311, 315, 316, 318, 328, 329, 330, 340], "ζ = 1/2": [29, 29, 30, 30, 35, 35, 37, 37, 47, 47, 50, 50, 64, 64, 65, 65, 92, 92, 115, 115, 124, 124, 132, 132, 198, 198, 206, 206, 215, 215, 223, 223, 266, 266, 275, 275, 291, 291, 295, 295, 313, 313, 313, 313, 329, 329, 334, 334]}}, "density_of_states": {"bin_width_cm-1": 20, "percent_of_modes": [0, 12, 14, 9, 2, 5, 8, 0, 0, 2, 11, 4, 0, 8, 8, 7, 10, 0]}, "mean_frequency_cm-1": 171, "mean_frequency_by_element_cm-1": {"Ag": 67, "In": 123, "S": 247}, "debye_temperature_of_the_mean_frequency_K": 328, "widest_gap_cm-1": 64, "branch_groups": [{"branches": 24, "range_cm-1": [0, 132], "kinetic_energy_percent": {"Ag": 47, "In": 41, "S": 12}}, {"branches": 8, "range_cm-1": [196, 223], "kinetic_energy_percent": {"S": 90}}, {"branches": 8, "range_cm-1": [261, 302], "kinetic_energy_percent": {"S": 85, "In": 15}}, {"branches": 8, "range_cm-1": [308, 344], "kinetic_energy_percent": {"S": 88, "In": 12}}], "zero_point_energy_meV_per_atom": 31.8, "vibrational_free_energy_meV_per_atom": {"50 K": 30, "100 K": 24, "200 K": 0, "298 K": -34, "600 K": -181, "1000 K": -436}, "vibrational_entropy_J_per_K_mol_atoms": {"50 K": 7.6, "100 K": 16.1, "200 K": 29.0, "298 K": 37.9, "600 K": 54.6, "1000 K": 67.2}, "isochoric_heat_capacity_J_per_K_mol_atoms": {"50 K": 9.4, "100 K": 15.5, "200 K": 21.3, "298 K": 23.1, "600 K": 24.5, "1000 K": 24.8}, "isochoric_specific_heat_at_298_K_J_per_g_K": 0.322, "mean_on_site_force_constant_N_per_m": {"Ag": 43, "In": 156, "S": 127}, "rms_displacement_along_one_axis_at_298_K_Å": {"Ag": 0.184, "In": 0.124, "S": 0.13}, "rms_displacement_along_one_axis_at_0_K_Å": {"Ag": 0.057, "In": 0.043, "S": 0.055}, "rms_displacement_by_axis_at_298_K_Å": {"Ag": {"a": 0.187, "b": 0.185, "c": 0.18}, "In": {"a": 0.123, "b": 0.124, "c": 0.124}, "S": {"a": 0.133, "b": 0.126, "c": 0.129}}}, "measured": ["Measured on AgInS2 (chalcopyrite, I-42d): Debye temperature 201 K."], "structure": {"cell": {"a": 7.049, "b": 8.297, "c": 6.744}, "sites": [["Ag", "4a", 0.0883, 0.124, 0], ["In", "4a", 0.0771, 0.6258, -0.0046], ["S", "4a", 0.0719, 0.6217, 0.3637], ["S", "4a", 0.0892, 0.1285, 0.3786]], "relaxed_in": "r²SCAN", "starting_structure": "a measured one from the Crystallography Open Database"}, "ground_state": {"method": "r²SCAN", "program": "dft", "energy_above_hull_meV_per_atom": 0, "magnetic_order": "none"}, "notes_on_the_results": {"notes": ["The zone's boundary is listed only where a wave doubles the cell. The softest mode there has 59% of its kinetic energy on Ag, 25% on In and 16% on S. Ag moves furthest."]}, "run_times": {"this_property": ["r²SCAN single point, 109 runs: from 26 s (16 atoms, 192 k-points) to 2.5 min (32 atoms, 96 k-points) on 16 vCPUs (AMD EPYC), summing to 2.3 h.", "r²SCAN DFPT permittivity and Born charges with their ground state (16 atoms, 72 k-points, 294-point k-mesh for the density and further k-points of its own for the field's response): 2.6 min on 16 vCPUs (AMD EPYC).", "phonopy, phonon spectrum and thermal properties from given force constants (16 atoms): 3 s on 4 vCPUs (AMD EPYC).", "phonopy, phonon density of states from given force constants (16 atoms): 2 s on 4 vCPUs (AMD EPYC).", "phonopy, phonon dispersion from given force constants (16 atoms): 2 s on 4 vCPUs (AMD EPYC).", "Together these used 38 vCPU-hours."]}}